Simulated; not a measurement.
{"step": "Al(CH3)F2* → Al(CH3)F* + F*", "face": "Al₃Ta(110)", "about": "Part of a network of reactions for the thermal atomic layer deposition of Al3Ta on itself. The slab was cut from the crystal at rev-vdW-DF2's lattice (a = 3.846, c = 8.550 Å), and is 8.1 Å thick, with its lowest 57% of atoms held and Al outermost. In rev-vdW-DF2 it had the lowest surface energy of 23 endings of 9 low-index faces that aren't polar, each in its smallest cell, at chemical potentials midway between those of the film's equilibria with its two neighbouring solids. In rev-vdW-DF2's tests of this slab with Cl, CO and an adatom, a finer k-mesh than the energies' moved an energy of adsorption by up to 0.01 eV (0.7%), a wider cell (where the site was the same) by 0.01 eV (0.6%), and more held layers by 0.04 eV (2.3%), where the percentages are of those energies' mean size.", "method": "Plane-wave PAW DFT in our DFT code. rev-vdW-DF2 made the structures and vibrations, from starts that learned potentials proposed, and r²SCAN+rVV10, optB88-vdW and RPBE are single points on those structures. optB88-vdW is close kin to rev-vdW-DF2, so their agreement shows little, and RPBE has no dispersion, so it binds large fragments too weakly. A star marks what is adsorbed. Each fragment is alone in its cell on a clean face, where a film that grows is crowded and rough. Energies are electronic, with no zero-point energy unless they say so. The slab is Al66Ta18, with its lowest 48 atoms held, in a cell of 1.40 nm² by 25 Å, with a dipole correction. Its k-mesh is 2×2 shifted for structures and 3×3 for energies, which are extrapolated from a Gaussian smearing of 0.2 eV. Each energy had a search for lower electronic states. rev-vdW-DF2's also tested for a magnet, and the other methods have spin only where it found one. Wavenumbers are with the slab held still, so by the reduced mass the stretch of a bond to one of its atoms is too low, by up to about half where that atom is much the lighter. Reactants and products are each at their lowest found, and apart, from runs that aren't among those timed here. Free molecules and solids were relaxed in rev-vdW-DF2 too, in cells and meshes of their own, and each method has one cutoff for them and the slab. Atoms count as bonded within 1.22 times the sum of their covalent radii plus 0.1 Å, and hollows of different stacking aren't told apart.", "search": "The learned potential PET-MAD began 18 scans and 40 guesses with the bonds half made, and refined the lowest, which it also tried at 24 other places. Another learned potential climbed from 32 copies of the lowest tops. DFT tried 4 of the lowest paths, and a lower one may exist. Moves between sites and conformers are taken to be faster than the step. One calculator jumped between all these structures, which is the likely cause of any warning on its trajectory's energy.", "known_errors": ["Against 15 barriers of small molecules on Ru, Rh, Ir and NiAl, derived from measurements (three are those of functionals that match molecular beams, one of them RPBE), the mean absolute error was 0.41 eV (46% of the mean size) in rev-vdW-DF2, 0.50 (55%) in r²SCAN+rVV10, 0.35 (39%) in optB88-vdW and 0.16 (18%) in RPBE. On average rev-vdW-DF2 put the 7 from the gas 0.56 eV (77%) too low, the 5 splittings on the surface 0.29 eV (31%) too low and the 3 recombinations 0.28 eV (22%) too high. In rev-vdW-DF2, 29 differences between them of over 0.2 eV (0.87 on average) were 58% off, and 86% had the right sign. So rev-vdW-DF2 missed our pass mark (0.2 eV and 25%, with differences under 50% off and 85% right in sign). RPBE met it. Trends between faces are barely tested. No measured case had a halogen, a precursor or a large ligand, or was on Mo or a silicide.", "In all 26 whole reactions that were checked against tabulated enthalpies (of metal halides, carbonyls and RuO₄), all four methods put the way from the gaseous precursor to the film too far uphill, by a mean 1.6 to 1.9 eV a molecule (47% to 57% of the mean size). Their spread doesn't show this error, and how it's shared among the steps is unknown.", "A random 162 steps were searched again on PET-MAD alone, about three times as hard and from another seed. In rev-vdW-DF2 its top was over 0.1 eV lower (about 14% of a typical barrier) in 24, and that much higher in 11. Only 10 of the lower ones were converged saddles that lead to the products, and those were at most 0.5 eV lower.", "As a test of the program alone, VASP made r²SCAN+rVV10 single points on the same structures for 1099 steps of smaller fragments without spin. Its barriers differed from our DFT code's by a mean 0.004 eV (0.6% of their mean size), and by at most 0.03."], "outcome": "The top is a saddle that was converged on DFT's forces, with a negative curvature along its mode. DFT relaxations from its two sides gave the structures before and after it. Those could stop at 0.05 eV/Å, so either may be a shelf and no true minimum.", "top_above_the_reactants_eV": {"rev-vdW-DF2": 0.65, "r²SCAN+rVV10": 0.75, "optB88-vdW": 0.67, "RPBE": 0.63, "range": "0.12 eV, 18% of their mean size (0.10 eV without RPBE)"}, "top_above_the_free_molecule_eV": {"rev-vdW-DF2": -1.44, "r²SCAN+rVV10": -1.63, "optB88-vdW": -1.44, "RPBE": -0.79, "range": "0.84 eV, 63% of their mean size (0.19 eV without RPBE)", "signs": "agree"}, "reaction_energy_eV": {"rev-vdW-DF2": 0.73, "r²SCAN+rVV10": 0.82, "optB88-vdW": 0.76, "RPBE": 0.67, "range": "0.15 eV, 20% of their mean size (0.09 eV without RPBE)", "signs": "agree"}, "rates": {"about": "By transition-state theory, at kT/h over the highest in free energy of the top and the two sides, with no tunnelling, diffusion or count of equivalent paths. Where two fragments meet, a constant is per site, and is to be multiplied by both coverages. The adsorbate's atoms vibrate harmonically on a rigid slab, with imaginary modes and those under 50 cm⁻¹ raised to that, which understates the entropy of what is loosely bound.", "°C": [200, 300, 400], "forward": {"rev-vdW-DF2_zero_point_change_to_the_top_eV": -0.02, "rev-vdW-DF2_prefactor_over_the_top_at_300_°C_per_s": "5.6e+12", "log10_rate_constant_per_s": {"rev-vdW-DF2": [5.7, 7.1, 8.1], "r²SCAN+rVV10": [4.8, 6.4, 7.3], "optB88-vdW": [5.4, 6.9, 7.9], "RPBE": [6.2, 7.4, 8.2], "range": [1.4, 1.0, 0.9], "range_without_RPBE": [0.9, 0.7, 0.8]}}, "backward": {"rev-vdW-DF2_zero_point_change_to_the_top_eV": 0.0, "rev-vdW-DF2_prefactor_over_the_top_at_300_°C_per_s": "2.5e+12", "log10_rate_constant_per_s": {"rev-vdW-DF2": [13.0, 13.1, 13.0], "r²SCAN+rVV10": [13.0, 13.1, 13.0], "optB88-vdW": [13.0, 13.1, 13.1], "RPBE": [12.9, 12.8, 12.8], "range": [0.1, 0.3, 0.3], "range_without_RPBE": [0.0, 0.0, 0.1]}}, "from_the_gas": {"about": "Of an ideal gas that is trapped at every collision, and then either leaves or takes this step, on 15 sites a nm².", "collisions_per_site_and_s_at_10_Pa": [9000.0, 8200.0, 7600.0], "log10_chance_per_collision": {"rev-vdW-DF2": [0.0, 0.0, 0.0], "r²SCAN+rVV10": [0.0, 0.0, 0.0], "optB88-vdW": [0.0, 0.0, 0.0], "RPBE": [0.0, 0.0, 0.0], "range": [0.0, 0.0, 0.0], "range_without_RPBE": [0.0, 0.0, 0.0]}}}, "in_rev-vdW-DF2": {"apart": {"Al(CH3)F2*": "Al to 4 Al and 1 Ta; F to 1 Al (×2)", "Al(CH3)F*": "Al to 4 Al and 1 Ta; F to 1 Al", "F*": "F to 2 Al"}, "along_the_path": {"before": {"eV_against_the_top_on_the_structures_mesh": -0.64, "parting_Al1–F6_Å": 1.86, "bonded": "Al to 4 Al and 1 Ta; F to 1 Al (×2)"}, "top": {"eV_against_the_top_on_the_structures_mesh": 0.0, "parting_Al1–F6_Å": 2.66, "bonded": "Al to 4 Al and 1 Ta; F to 2 Al; F to 1 Al"}, "after": {"eV_against_the_top_on_the_structures_mesh": -0.06, "parting_Al1–F6_Å": 2.87, "bonded": "Al to 4 Al and 1 Ta; F to 2 Al; F to 1 Al"}}, "at_the_top": {"bonds_to_the_slab_Å": {"Al1–Ta(s)": [2.69], "Al1–Al(s)": [2.82, 2.85, 3.06, 3.14], "F6–Al(s)": [1.81, 2.32], "F7–Al(s)": [1.89]}, "own_bonds_Å": {"Al1–C2": 1.96, "C2–H3": 1.1, "C2–H4": 1.1, "C2–H5": 1.1, "Al1–F7": 1.88}, "bader_charge_e": "not given, as its basins were doubtful", "work_function_eV": {"clean": 4.01, "with_it": 4.17}, "d_band_centre_of_the_bonded_atoms_when_clean_eV": 0.47, "largest_move_of_a_slab_atom_Å": 0.14, "wavenumbers_cm-1": "106i 63 91 98 115 142 153 188 221 323 416 430 625 639 664 1177 1392 1396 2929 3003 3010", "structure_Å": "Al1 0.00 0.00 1.45; C2 -0.93 0.28 3.15; H3 -1.89 0.80 3.01; H4 -1.13 -0.68 3.65; H5 -0.31 0.89 3.83; F6 0.42 2.62 1.55; F7 1.28 -1.31 1.86; Ta(s) 0.06 0.20 -1.23; Al(s) 1.50 -1.97 0.10; Al(s) -1.29 2.37 0.01; Al(s) -1.33 -1.99 -0.09; Al(s) 1.48 2.41 0.10"}}, "notes": ["No barrier was sought between the gas and its adsorbed state.", "In rev-vdW-DF2, r²SCAN+rVV10, optB88-vdW, RPBE the top lies below the reactants or the products, so the barrier is only the rise to the higher of those."], "run_times": ["a search for a fragment's poses with the learned potential PET-MAD (91 atoms): 352 s on 16 vCPUs (AMD EPYC).", "a search for a step's saddles with the learned potential PET-MAD (91 atoms): 609 s on 16 vCPUs (Intel Xeon).", "rev-vdW-DF2 search for a saddle and its ends in our DFT code, with the learned potential PET-MAD choosing the steps, 2 runs (91 atoms): 308 to 1,024 s each on 16 vCPUs (AMD EPYC).", "rev-vdW-DF2 relaxation of a slab in our DFT code (84 atoms): 35 s on 16 vCPUs (AMD EPYC).", "rev-vdW-DF2 single point on a slab in our DFT code, with a search for lower electronic states, 3 runs (84 to 91 atoms): 18 to 254 s each on 16 vCPUs (AMD EPYC).", "r²SCAN+rVV10 single point on a slab in our DFT code, with a search for lower electronic states, 2 runs (84 to 91 atoms): 126 to 425 s each on 16 vCPUs (AMD EPYC, Intel Xeon).", "optB88-vdW single point on a slab in our DFT code, with a search for lower electronic states, 2 runs (84 to 91 atoms): 29 to 83 s each on 16 vCPUs (AMD EPYC).", "RPBE single point on a slab in our DFT code, with a search for lower electronic states, 2 runs (84 to 91 atoms): 28 to 38 s each on 16 vCPUs (AMD EPYC).", "searches for saddles and their ends with a learned potential, and not DFT (91 atoms): 7 s on one shared H100.", "rev-vdW-DF2 force constants of an adsorbate by finite differences in our DFT code, 2 runs (91 atoms): 226 to 588 s each on 16 vCPUs (AMD EPYC)."]}